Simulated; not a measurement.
{"formula": "Ra3Ti2S7", "space_group": "I4/mmm", "property": "refractive index and optical absorption", "method": {"name": "r²SCAN+rVV10 by independent particles, moved to HSE06's gap, without excitons, local fields, phonons or spin–orbit coupling", "program": "dft", "known_error": "In our tests on 54 crystals with direct gaps over 1.2 eV, it missed the refractive index measured below the gap by 3% on average, while Abbe numbers were about a quarter too high, and absorption near the edge was often only half the measured."}, "notes": ["The remaining notes are on the crystal's structure and ground state.", "Nearly all the compounds of Ra from which the hull is built are copies of like elements' compounds, so a missing competing phase is likelier than usual."], "caution": "Some of these results are doubtful; see the notes after them.", "structure": {"cell": {"a": 4.823, "c": 25.694}, "sites": [["Ra", "2a", 0, 0, 0], ["Ra", "4e", 0, 0, 0.1818], ["Ti", "4e", 0, 0, 0.403], ["S", "2b", 0, 0, 0.5], ["S", "4e", 0, 0, 0.3081], ["S", "8g", 0, 0.5, 0.0943]], "relaxed_in": "r²SCAN+rVV10", "starting_structure": "a guess, made by putting other elements into another crystal's structure, with its cell estimated from like compounds, by learned potentials and a fit to DFT's volumes"}, "values": {"refractive_index_at_long_wavelengths": 3.22, "electronic_permittivity": 10.3, "refractive_index_at_589_nm": 3.67, "refractive_index_at_589_nm_by_polarisation": {"across c": 3.62, "along c": 3.83}, "birefringence_at_long_wavelengths": 0.328, "birefringence_at_589_nm": 0.213, "abbe_number": null, "onset_of_direct_absorption_at_1_per_μm_eV": 0.81, "onset_above_band_gap_eV": 0.17, "onset_of_direct_absorption_at_10_per_μm_eV": 1.6, "direct_absorption_at_589_nm_per_μm": 27, "efficiency_of_an_ideal_solar_cell_0.5_μm_thick_by_direct_absorption_percent": 17.5}, "ground_state": {"method": "r²SCAN+rVV10", "program": "dft", "energy_above_hull_meV_per_atom": 42, "magnetic_order": "none"}, "notes_on_the_results": {"notes": ["Every transition is moved up by 0.47 eV, which makes the least direct gap 0.81 eV, as in HSE06. The band gap in HSE06 is 0.64 eV, and without phonons nothing is absorbed between the two.", "The transition across r²SCAN+rVV10's least direct gap, at Γ, is weak: its Kane energy 2|p|²/m is 0.48 eV, as a mean over polarisations (0.72 across c and 0.00 along c). Several states lie at each end, and the Kane energy is summed over those at one end. The first transition at that point whose mean Kane energy is 1 eV or more lies 0.52 eV higher.", "Some polarisation reaches 1 per μm at 0.81 eV, and at 1.43 eV all of them do, a spread of 0.62 eV. By axis, it is first reached at 0.81 eV across c and 1.43 eV along c.", "Up to 8 eV, the mean ε₂, smoothed by 0.1 eV, has peaks of 2.3 at 0.9 eV, 14 at 2.5 eV and 6.4 at 7.3 eV.", "Light of 589 nm lies above the direct gap, so the index there is the real part of a complex one, which we haven't tested and which can change fast with the wavelength. The mean index doesn't rise from 656 nm to 486, where it is 3.71 and 3.24, so it has no Abbe number.", "Sunlight (AM1.5G) offers 61.1 mA/cm² above the band gap of 0.64 eV, of which a film 500 nm thick on a mirror, with no reflection at its front, absorbs 52.6 by direct transitions. With only the radiative loss of a perfect absorber with that gap, a film's efficiency would be 17.5%. That is as uncertain as the absorption near the edge.", "The shift exceeds the gap that it corrects, so the strength of the absorption near the edge is uncertain.", "Spin–orbit coupling, which is left out, narrows the least direct gap by 0.11 eV, and may move the onsets by as much.", "The onsets share the error of HSE06's gap. In our tests on 27 semiconductors to which it gave under 1 eV, HSE06 missed the measured gap by 0.2 eV on average.", "The remaining notes are on the crystal's structure and ground state.", "In r²SCAN+rVV10, a gap as narrow as this crystal's is often half the real one, or less."]}, "run_times": {"this_property": ["HSE06 single point with band energies, 2 runs (12 atoms, 64 k-points): 28 s (bands at 3 k-points) and 30 s (bands at 2 k-points) on 32 vCPUs (Intel Xeon).", "HSE06 single point (12 atoms, 64 k-points): 30 s on 16 vCPUs (Intel Xeon).", "r²SCAN+rVV10 single point with independent-particle optics, 2 runs (12 atoms, 100 k-points): 31 s (1 k-point for the optics, 41 empty bands) and 5.9 min (80 empty bands, k·p interpolation between the k-points) on 4 vCPUs (Intel Xeon).", "Together these used 64 vCPU-minutes."]}}